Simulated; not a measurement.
{"formula": "KCdTiCl6", "space_group": "C2/c", "property": "relaxed structure and formation energy", "method": {"name": "r²SCAN+U+rVV10 (U = 1.4 eV on Ti)", "program": "dft", "known_error": "On oxides and halides with a U in our tests, it missed measured formation enthalpies by 0.03 eV per atom and volumes by 2% on average. Its competing phases and elements may have used any of our builds. Put on one zero, their energies agreed within 0.13 meV per atom in nine of ten, but about one magnetic run in fifty ended in another state."}, "notes": ["A learned potential took the relaxation's first steps, and DFT finished it. No distortion of lower symmetry was looked for, except any that an order of spins or orbitals brings, so the crystal may be unstable against one.", "The hull is built from a list of measured and predicted phases of these elements, in the same method. Most of those were relaxed by a learned potential and then loosely by DFT, which in a few left the potential's cell as it was.", "The energies of the metals with a U, and of O₂, F₂ and Cl₂, each have a shift that is fitted to measured formation enthalpies.", "A label such as Cl1 counts that element's sites, in the structure's order.", "The formation energy is relative to bcc K, hcp Cd, Ti's fitted energy and Cl₂'s fitted energy.", "Our list of phases has no other structure of this formula, so none was compared.", "Its gap is called direct or indirect in the zone of the magnetic cell, which is twice as large as the crystal's primitive cell and folds its bands.", "In our tests on five chlorides and bromides, the gap in r²SCAN with a U was up to 1.5 eV too narrow.", "r²SCAN+U+rVV10 can choose the wrong magnetic order, or give one to a crystal that really has none.", "A U can give moments to a compound with one d electron that really has none, as it does the metal SrVO₃, and VO₂, whose ions really pair.", "With a U, an order of the d orbitals can distort a crystal far more than it really does."], "caution": "Some of these results are doubtful; see the notes after them.", "values": {"formation_energy_eV_per_atom": -1.8, "energy_above_hull_meV_per_atom": 16, "band_gap_eV": 1.85, "gap_is_direct": true, "least_direct_gap_eV": 1.85, "density_g_per_cm3": 2.75, "volume_Å3_per_atom": 27.61, "magnetic_order": "antiferromagnetic", "kind_of_order_is_decided_in_this_method": false, "net_moment_μB_per_formula_unit": 0.0, "dimensions_of_bonding": 3, "is_polar": false, "nearest_neighbours_Å": {"Ti–Cl": 2.43, "Cd–Cl": 2.6, "K–Cl": 3.07}, "neighbours": {"K": "6 Cl (2 at 3.07, 2 at 3.08 and 2 at 3.09 Å) [KCl₆ octahedron]", "Cd": "6 Cl (2 at 2.60 and 4 at 2.63 Å) [CdCl₆ octahedron, angles 77 to 99°]", "Ti": "6 Cl (2 at 2.43, 2 at 2.44 and 2 at 2.46 Å) [TiCl₆ octahedron, angles 85 to 96°]", "Cl1": "1 Ti at 2.44 Å, 1 Cd at 2.63 Å (Ti–Cl–Cd 99°) and 1 K at 3.08 Å", "Cl2": "1 Ti at 2.43 Å, 1 Cd at 2.63 Å (Ti–Cl–Cd 97°) and 1 K at 3.09 Å", "Cl3": "1 Ti at 2.46 Å, 1 Cd at 2.60 Å (Ti–Cl–Cd 97°) and 1 K at 3.07 Å"}, "shortest_distances_of_other_pairs_Å": {"Cd–Ti": 3.81}, "lowest_mixture_of_other_formulas": [{"formula": "KCdCl3", "space_group": "Pnma", "share_of_atoms": 0.556, "formation_energy_eV_per_atom": -1.751, "structure_is_from": "the Materials Project"}, {"formula": "TiCl3", "space_group": "P-1", "share_of_atoms": 0.444, "formation_energy_eV_per_atom": -1.898, "structure_is_from": "the Materials Project"}], "energy_above_that_mixture_meV_per_atom": 16}, "structure": {"cell": {"a": 6.649, "b": 11.421, "c": 13.093, "beta": 90.42}, "sites": [["K", "4a", 0, 0, 0], ["Cd", "4e", 0, 0.3279, 0.25], ["Ti", "4e", 0, 0.6657, 0.25], ["Cl", "8f", 0.1297, 0.4921, 0.8578], ["Cl", "8f", 0.1693, 0.1917, 0.8584], ["Cl", "8f", 0.204, 0.1804, 0.361]], "relaxed_in": "r²SCAN+U+rVV10 (U = 1.4 eV on Ti)", "before_relaxation": {"source": "a calculated one from the Alexandria database", "space_group": "P-31c", "cell": {"a": 6.733, "c": 13.56}, "sites": [["K", "2b", 0, 0, 0], ["Cd", "2c", "1/3", "2/3", 0.25], ["Ti", "2d", "2/3", "1/3", 0.25], ["Cl", "12i", 0.026, 0.3873, 0.6451]]}}, "notes_on_the_results": {"notes": ["The lowest orders that were compared lie within 1 meV per magnetic atom of each other, so in this method the crystal would order only below about 10 K, if at all, unless other pairs of spins couple more strongly.", "The crystal's relaxation began in space group P-31c with 18 atoms in the primitive cell, and didn't keep that symmetry.", "Through its 6 Cl, Cd shares edges with 3 Ti. Through its 6 Cl, Ti shares edges with 3 Cd. That count leaves out K.", "The magnetic order is undecided, since the lowest states are too close to rank with confidence.", "The gap depends on the order: in r²SCAN+U+rVV10 and on the same k-points, another state, with a net moment of 1.0 μB per formula unit, has a gap that is 0.13 eV narrower.", "Occupations of the d shells' natural orbitals, out of 1 for each spin, with U = 1.4 eV on Ti: Ti, majority 0.99, 0.26, 0.23, 0.10 × 2 and minority 0.23, 0.22, 0.09 × 2, 0.06.", "The electrons with a U may settle in several states, and this is the lowest that a search found in this cell. The orbitals with a U have less symmetry than the starting structure, and the atoms were free to follow."]}, "run_times": {"relaxation_and_ground_state": ["The learned potential PET-MAD, first guess at the structure, which DFT may not use (18 atoms): 9 s on 4 vCPUs (AMD EPYC).", "r²SCAN+U+rVV10 single point, 3 runs (18 atoms): from 20 s (24 k-points, light settings) to 48 s (32 k-points, spin-polarised) on 4 vCPUs (Intel Xeon), summing to 1.7 min.", "r²SCAN+U+rVV10 single point, 16 runs (spin-polarised): from 5 s (18 atoms, 24 k-points, light settings) to 41 s (18 atoms, 24 k-points) on 16 vCPUs, summing to 5.2 min.", "r²SCAN+U+rVV10 search for the lowest filling of the orbitals, 2 runs (18 atoms, spin-polarised, light settings): 8.2 min (12 k-points) and 19 min (9 k-points) on 4 vCPUs (Intel Xeon).", "r²SCAN+U+rVV10 search for the lowest filling of the orbitals (36 atoms, 4 k-points, spin-polarised, light settings): 40 s on 16 vCPUs (Intel Xeon).", "r²SCAN+U+rVV10 relaxation, 6 runs (spin-polarised): from 33 s (18 atoms, 24 k-points, 4 steps) to 96 s (18 atoms, 32 k-points, 6 steps) on 16 vCPUs, summing to 5.9 min.", "r²SCAN+U+rVV10 single point with band energies, 2 runs (36 atoms, 54 k-points, spin-polarised): 2.2 min (bands at 47 k-points) and 3.0 min (bands at 68 k-points) on 16 vCPUs (Intel Xeon).", "Together these used 6.4 vCPU-hours."]}}